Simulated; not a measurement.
{"formula": "Ni3Pt4Zn", "space_group": "I4/mmm", "property": "plasma frequency and Fermi velocity", "method": {"name": "r²SCAN", "program": "The DFT code and BoltzTraP2 26.3.1", "known_error": "In our tests on 28 metals, its plasma frequencies missed the measured ones by 13% in the median and were mostly too high, most of all in the magnets Fe and FeSn, at 1.7 and 2.6 times the measured."}, "notes": ["BoltzTraP2 interpolated the bands from 3159 irreducible k-points. The sums over the Fermi surface are at 300 K, without spin–orbit coupling. The plasma frequency is Drude's, unscreened. All electrons are taken to have one mean free path λ, which isn't calculated. Correlations that make electrons heavier are left out.", "These are the figures of the magnetic order that is given, and can change much with that order.", "The remaining notes are on the crystal's structure and ground state.", "r²SCAN can give a metal moments that are too large, or that the real one lacks, and can choose the wrong order."], "structure": {"cell": {"a": 3.871, "c": 14.291}, "sites": [["Ni", "2a", 0, 0, 0], ["Ni", "4e", 0, 0, 0.2496], ["Pt", "8g", 0, 0.5, 0.127], ["Zn", "2b", 0, 0, 0.5]], "relaxed_in": "r²SCAN", "starting_structure": "a calculated one from the Alexandria database"}, "values": {"plasma_frequency_eV": 5.18, "rms_fermi_velocity_1e5_m_per_s": 4.32, "resistivity_times_mean_free_path_1e-16_ohm_m2": 9.8, "lowest_plasma_frequency_eV": 4.64, "highest_plasma_frequency_eV": 5.43, "resistivity_times_mean_free_path_along_best_axis_1e-16_ohm_m2": 8.83, "resistivity_times_mean_free_path_along_worst_axis_1e-16_ohm_m2": 12.5, "spin_polarisation_of_current_percent": 43}, "ground_state": {"method": "r²SCAN", "program": "dft", "energy_above_hull_meV_per_atom": 8, "magnetic_order": "ferromagnetic"}, "notes_on_the_results": {"notes": ["The plasma frequency is 5.43 eV in the ab plane and 4.64 along c, with a root mean square of 5.18.", "The resistivity times λ is 8.83 × 10⁻¹⁶ Ω m² in the ab plane and 12.5 along c, with a harmonic mean of 9.80.", "The mean plasma frequency is 4.38 eV for the majority spin and 2.77 eV for the minority spin, which add in squares. In these sums the two spins have 0.17 and 0.57 states per eV and atom, with root-mean-square velocities of 7.63 and 2.63 × 10⁵ m/s. With one relaxation time, the current's spin polarisation is 43%, in favour of the majority spin."]}, "run_times": {"this_property": ["r²SCAN single point with band energies, 16 runs (8 atoms, 800 k-points, spin-polarised): from 18 s (bands at 87 k-points) to 30 s (bands at 526 k-points) on 16 vCPUs (AMD EPYC), summing to 6.7 min.", "BoltzTraP2, band interpolation and Boltzmann transport, 5 runs (8 atoms, 17 bands): from 27 s (87 irreducible k-points) to 2.3 min (3,159 irreducible k-points) on 4 vCPUs (AMD EPYC), summing to 4.9 min.", "Together these used 2.1 vCPU-hours."]}}